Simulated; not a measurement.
{"formula": "C4H6F4Li2N2O11S4", "space_group": "P-1", "property": "spin–orbit splittings at the band edges", "method": {"name": "r²SCAN with spin–orbit coupling", "program": "dft", "known_error": "In our tests on 11 semiconductors with no atom heavier than tellurium, r²SCAN's split-off energies were typically 5% under the measured ones (in Carrier and Wei, arXiv:cond-mat/0403409), while its gaps are usually too narrow, and its spin splittings have had only one test against measurement (Sakano et al., arXiv:1205.3005)."}, "notes": ["The bands, and so the gap, were made self-consistent with spin–orbit coupling, with no atom moved.", "The crystal has an inversion, which with time reversal keeps every level twofold, so no band's spins are split.", "Coordinates of k are in the reciprocal axes of the conventional cell.", "The remaining notes are on the crystal's structure and ground state.", "The gap in r²SCAN+rVV10 is typically 20 to 30% too narrow, by our tests."], "caution": "The crystal's structure or ground state is in some doubt; see the notes after the results.", "structure": {"cell": {"a": 7.267, "b": 9.204, "c": 12.681, "alpha": 77.43, "beta": 77.21, "gamma": 73.43}, "sites": [["Li", "2i", 0.0227, 0.5022, 0.3267], ["Li", "2i", 0.3714, 0.4198, 0.8151], ["C", "2i", 0.0577, 0.8658, 0.6526], ["C", "2i", 0.1735, 0.7224, 0.7085], ["C", "2i", 0.3379, 0.729, 0.7642], ["C", "2i", 0.4852, 0.1226, 0.1934], ["N", "2i", 0.14, 0.7555, 0.0115], ["N", "2i", 0.5022, 0.3201, 0.484], ["H", "2i", 0.0175, 0.0599, 0.2865], ["H", "2i", 0.0461, 0.1583, 0.3868], ["H", "2i", 0.154, 0.9279, 0.5934], ["H", "2i", 0.3463, 0.1868, 0.2328], ["H", "2i", 0.488, 0.8284, 0.893], ["H", "2i", 0.4917, 0.0012, 0.2049], ["S", "2i", 0.0739, 0.2484, 0.9906], ["S", "2i", 0.2254, 0.7234, 0.1192], ["S", "2i", 0.291, 0.2979, 0.5021], ["S", "2i", 0.3822, 0.7103, 0.4184], ["O", "2i", 0.0964, 0.2311, 0.1016], ["O", "2i", 0.1641, 0.6092, 0.2051], ["O", "2i", 0.1505, 0.5943, 0.7162], ["O", "2i", 0.1637, 0.3404, 0.5997], ["O", "2i", 0.1457, 0.365, 0.911], ["O", "2i", 0.2076, 0.6607, 0.4588], ["O", "2i", 0.2213, 0.3484, 0.3999], ["O", "2i", 0.3608, 0.8679, 0.754], ["O", "2i", 0.4292, 0.7163, 0.0908], ["O", "2i", 0.4332, 0.6126, 0.8117], ["O", "2i", 0.5031, 0.3257, 0.6841], ["F", "2i", 0.1328, 0.8783, 0.1678], ["F", "2i", 0.201, 0.0932, 0.9505], ["F", "2i", 0.3251, 0.1175, 0.5207], ["F", "2i", 0.3135, 0.8926, 0.3957]], "relaxed_in": "r²SCAN+rVV10", "starting_structure": "a measured one from the Crystallography Open Database"}, "values": {"r²SCAN_gap_without_the_coupling_eV": 3.91, "r²SCAN_gap_with_the_coupling_eV": 3.91, "valence_top_at": "near k = (0.04, 0.08, −0.38)", "conduction_bottom_at": "near k = (0.04, 0.08, −0.38)", "valence_spin_splitting_meV": 0, "valence_spin_splitting_coefficient_α_eV_Å": 0, "conduction_spin_splitting_meV": 0, "conduction_spin_splitting_coefficient_α_eV_Å": 0}, "ground_state": {"method": "r²SCAN+rVV10", "program": "dft", "energy_above_hull_meV_per_atom": 274, "magnetic_order": "none"}, "notes_on_the_results": {"notes": ["Without the coupling, neither edge is a threefold level that lies clear of the other bands, so no split-off energy is given.", "The remaining notes are on the crystal's structure and ground state.", "The crystal's relaxation moved far from the starting structure.", "Its volume ends 7% smaller than in the measured structure from which it began. The calculation leaves out thermal and zero-point expansion."]}, "run_times": {"this_property": ["r²SCAN single point, 2 runs (66 atoms): 13 s (18 k-points) and 26 s (60 k-points) on 16 vCPUs (AMD EPYC).", "r²SCAN single point with band energies, 2 runs (66 atoms, 18 k-points): 22 s (bands at 22 k-points) and 39 s (bands at 66 k-points) on 16 vCPUs (AMD EPYC).", "r²SCAN+SOC single point with band energies (66 atoms, 18 k-points, with a search for the band edges over many further k-points): 65 s on 16 vCPUs (AMD EPYC).", "Together these used 44 vCPU-minutes."]}}